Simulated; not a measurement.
{"formula": "Zn2FeSbO6", "space_group": "R3", "property": "magnetocrystalline anisotropy and orbital moments", "method": {"name": "r²SCAN with spin–orbit coupling, in the projected form, by second variation", "program": "dft", "known_error": "On insulators with first-row d³ or high-spin d⁵ ions in our tests, it missed the measured anisotropy by up to 0.35 meV per magnetic atom. On eight of those in the DFT code, second variation missed by up to 0.13 meV, which was half of that crystal's measured value, and gave the wrong sign for one with a tiny anisotropy. r²SCAN has no unique form for spins that can tilt. On 60 random magnets with small cells, in the DFT code but with older PAW data and coarser k-meshes, the spin–orbit part in its multicollinear form, which we trust less, differed from the projected form's by a median of 21%, and had the other sign for 6. In the projected form, second variation came within 10% of self-consistent runs for 56 of the 58 of those that had both."}, "notes": ["These values belong to the calculated collinear order, which may well not be the real one, and another order would have others.", "The anisotropy is for 0 K, and includes the dipolar energy. We haven't tested the orbital moments against measurements.", "An element's sites are numbered as they come in the structure.", "The remaining notes are on the crystal's structure and ground state.", "In our tests on oxides, the gap in r²SCAN with a U missed measured ones by 0.5 eV on average, and was about as often too wide as too narrow.", "r²SCAN+U can choose the wrong magnetic order, or give one to a crystal that really has none."], "caution": "Some of these results are doubtful; see the notes after them.", "structure": {"cell": {"a": 5.177, "c": 13.759}, "sites": [["Zn", "3a", 0, 0, 0], ["Zn", "3a", 0, 0, 0.4954], ["Fe", "3a", 0, 0, 0.2184], ["Sb", "3a", 0, 0, 0.7135], ["O", "9b", 0.0396, 0.3468, 0.7857], ["O", "9b", 0.0425, 0.6872, 0.2874]], "relaxed_in": "r²SCAN+U (U = 2.5 eV on Fe)", "starting_structure": "a calculated one from the Alexandria database"}, "values": {"anisotropy_constant_MJ_per_m3": 0.043, "anisotropy_energy_meV_per_magnetic_atom": 0.028, "easy_axis": "[−0.04 1 0.01]", "hard_axis": "[1 0.57 −0.68]", "direction_is_clear_of_the_known_error": false, "orbital_moments_μB": {"spins along [−0.04 1 0.01]": {"Fe": 0.016}, "spins along [1 0.52 0.16]": {"Fe": 0.015}}}, "ground_state": {"method": "r²SCAN+U", "program": "dft", "energy_above_hull_meV_per_atom": 21, "magnetic_order": "antiferromagnetic"}, "notes_on_the_results": {"notes": ["In the calculated order, spins are opposed in 2/3 of the Fe–Fe pairs at 5.18 Å and in 2/3 at 5.47 Å. The real crystal's pattern can be another.", "Spin–orbit coupling is added to the collinear state by second variation. In r²SCAN the spin moments within atomic spheres are Fe ±3.92, O1 ±0.06, O2 ±0.11 μB. This calculation leaves out the U, so its moments and gap differ from the ground state's. Without spin–orbit coupling, and on a rough k-mesh, the gap is about 1.8 eV.", "The easiest direction comes out as [−0.04 1 0.01]. Spins along [1 0.52 0.16] cost 0.0284 meV per magnetic atom more, and along [1 0.57 −0.68], the hardest, 0.1004. The barrier between the first two is K = 0.043 MJ/m³. K is less than semilocal functionals usually miss by in an insulator, so which direction is easier isn't settled. The order has less symmetry than the crystal, and this is for the domain whose spins are reversed by the shortest step along [110] and kept by that along b.", "In meV per magnetic atom, the energy along [1 0.52 0.16] less that along [−0.04 1 0.01] is made of +0.0101 from spin–orbit coupling in second variation and +0.0183 from the dipolar fields between the atoms (without a sample's shape). Half the change in each element's spin–orbit energy is Zn +0.0038, Fe +0.0052, Sb +0.0005, O +0.0005. That splits what two elements cause together equally between them, and would add up to the first part if second order were exact.", "Orbital moments are means over a site's atoms, projected on orthogonalised (Löwdin) atomic orbitals, in second variation, and positive where parallel to the atom's spin.", "The dipolar part is summed over the spin density of the run without spin–orbit coupling. It leaves out each atom's field on itself, taking an atom to be all the points that lie nearest to it. With touching spheres as the atoms, it would be +0.0180 meV per magnetic atom, in place of +0.0183.", "In its projected form, r²SCAN sees the spin density only along the direction that is being tested, so a tilt of the spins away from that direction has no exchange field.", "The finest k-mesh has 384 points, with a smearing of 0.05 eV. The directions are compared by their free energies at that smearing. The PAW data and the cutoff, of 594 eV, are the defaults of the DFT code."]}, "run_times": {"this_property": ["r²SCAN single point (20 atoms, 48 k-points, spin-polarised): 1.7 min on 4 vCPUs (Intel Xeon).", "NumPy and SciPy, dipolar sum over the spin density: 28 s on 4 vCPUs (Intel Xeon).", "r²SCAN single point with force-theorem magnetic anisotropy, continued from the converged state, 2 runs (20 atoms, 48 k-points, spin-polarised): 4.2 min and 18 min (384-point k-mesh for the non-self-consistent bands) on 4 vCPUs (Intel Xeon).", "Together these used 97 vCPU-minutes."]}}